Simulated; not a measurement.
{"material": "Ta₃Sn on AlGaN₂(10-10)", "family": "contacts to nitride semiconductors", "design": {"semiconductor": "AlGaN2", "face": "(10-10)", "contact": "Ta3Sn"}, "name": "Ta₃Sn on AlGaN₂(10-10)", "semiconductor": "AlGaN2", "semiconductor_face": "(10-10)", "contact": "Ta3Sn", "contact_structure": "relaxed from COD 4123983", "contact_space_group": "Pm-3n", "spin": "none, so any magnetic order is left out", "terminating_element": null, "segregated_element": null, "method": "Periodic cells of alternating semiconductor and contact, each with two interfaces and its own orientation of the contact, which takes the strain. The learned potential PET-MAD chose each cell's endings and arrangement. Our DFT code then relaxed all but the semiconductor's middle in r²SCAN (PAW, 480 eV). A barrier joins r²SCAN's Fermi level to the bulk's HSE06 band edges through the electrostatic potential in that middle, with spin–orbit coupling in the valence edge. It is the named face's, and the interface energy is the mean of that face's and the opposite one's. The interface energy is against the bulk semiconductor and the strained contact, whose strain energy is the learned potential's, at the chemical potentials given, which are in the middle of any range that is left free, and against the pure element for any added atoms. That with no reservoir has each cell at the potentials that favour it least, of those that the two crystals allow with the difference between the two mixed elements held as given. A relaxation has settled once its forces are under 0.12 eV/Å and the next step promises under 0.03 eV, or once they are under 0.35 eV/Å and two steps have gained under 0.03 eV.", "check_against_measurements": {"summary": "This method failed its comparison with measurements on such contacts. Against published electron barriers of 13 contacts on GaN and AlN, it was 1.16 eV off (root mean square), though studies of n-type and p-type layers differ by more than that among themselves. Within one study, the difference between two contacts was 1.00 eV off, which is worse than the 0.42 eV of predicting none. AlGaN₂, BN, most compounds and interface energies are unchecked. That comparison came before the search was made to favour stoichiometric faces, and a rerun of most of its cases was still worse than predicting none. The calculated gaps of GaN and AlN are 3.15 and 5.61 eV, against a measured 3.43 (Liu et al., MRS Proceedings) and 6.02 (Physical Review B 82, 075208, 2010). So these values are this method's, and aren't known to be a real contact's.", "properties": {}}, "notes": ["with one cell, the barrier is that of the arrangement found, and another search could give a different one", "this face is nonpolar, but the ordered crystal's two sides differ, so the barrier is one side's, and is rough, as the potential's slope in the semiconductor's middle is followed in a straight line to the face", "every interface is clean and at 0 K; the search lets the outer 3 to 4 Å of each crystal mix, which for a reactive metal can take up most or all of the contact, as that may be only 11 Å thick", "the search is short and can miss the lowest arrangement, and the barriers have no image lowering or band bending", "the k-mesh is shifted to leave out the zone's centre, so states at a band's very edge aren't sampled; a negative barrier means that the Fermi level lies in the band, and its size is rough", "VASP supplied the band edges' small steps from the k-mesh to the true extrema, and the spin–orbit shift", "the two mixed elements' chemical potentials differ as the energies of formation of AlN and GaN do, or as nearly as the contact allows", "in choosing the cells, any more or less N than a stoichiometric face has was priced at whichever end of the semiconductor's range of chemical potentials favours it least", "AlGaN₂ is an ordered crystal, which stands for the alloy with equal parts"], "electron_barrier_eV": 1.86, "hole_barrier_eV": 2.32, "hse06_band_gap_eV": 4.18, "interface_energy_J_per_m2": 1.32, "interface_energy_with_no_reservoir_J_per_m2": 1.41, "values_are": "means over the cells", "cells_without_a_result": 0, "barrier_standard_error_eV": 0.27, "barrier_standard_error_is": "from the 0.27 eV by which such a contact's cells usually scatter", "chemical_potentials_against_the_elements_eV": {"Al": -2.6, "Ga": -0.65, "N": -0.65, "Ta": -0.08, "Sn": -0.23}, "cells": [{"contact_face": "(210)", "contact_strains_percent": [6.3, -3.7], "area_angstrom2": 64.1, "formula": "Al36Ga40N77Sn12Ta35", "electron_barrier_eV": 1.86, "hole_barrier_eV": 2.32, "interface_energy_J_per_m2": 1.32, "rough_electron_barrier_at_the_opposite_face_eV": 1.78, "k_mesh": [6, 2, 1], "largest_force_eV_per_angstrom": 0.228, "relaxation_settled": true, "thickest_mixed_layer_angstrom": 1.3, "contact_atoms": 47, "contact_atoms_over_3.6_angstrom_from_the_semiconductors": 27, "structure_from_the_learned_potential": {"lattice_angstrom": [[0.0, 5.098, 0.0], [-12.582, 0.0, 0.0], [-5.103, -1.098, 40.261]], "species": ["Ta", "Ta", "Ta", "Sn", "Ta", "Ta", "Ta", "Sn", "Ta", "Ta", "Sn", "Ta", "Ta", "Ta", "N", "Ga", "Ga", "N", "N", "N", "Ga", "Ga", "N", "Al", "Al", "N", "Al", "Al", "N", "N", "N", "Ga", "N", "N", "N", "Ga", "Ga", "Ga", "Al", "N", "Al", "Al", "Al", "N", "N", "N", "N", "N", "N", "N", "Ga", "Ga", "Ga", "Ga", "Al", "N", "Al", "N", "Al", "N", "Al", "N", "Ga", "N", "Ga", "N", "Ga", "N", "Ga", "N", "Al", "N", "Al", "N", "Al", "N", "Al", "N", "Ga", "N", "Ga", "N", "Ga", "N", "Ga", "N", "Al", "N", "Al", "N", "Al", "N", "Al", "N", "Ga", "N", "Ga", "N", "Ga", "N", "Ga", "N", "Al", "N", "Al", "N", "Al", "N", "Al", "N", "Ga", "N", "Ga", "N", "Ga", "N", "Ga", "N", "Al", "N", "Al", "N", "Al", "N", "Al", "N", "Ga", "N", "Ga", "N", "Ga", "N", "Ga", "N", "Al", "Al", "Al", "Al", "N", "N", "N", "N", "N", "N", "Ga", "Ga", "N", "N", "Ga", "Ga", "Al", "Al", "N", "N", "Al", "Al", "N", "N", "N", "N", "N", "Ga", "Ga", "Ga", "N", "Ga", "Ta", "Sn", "Ta", "Ta", "Ta", "Sn", "Ta", "Ta", "N", "Sn", "Ta", "Ta", "Ta", "Sn", "Ta", "Ta", "Ta", "Sn", "Ta", "Ta", "Ta", "Sn", "Ta", "Ta", "Ta", "Sn", "Ta", "Ta", "Ta", "Sn", "Ta", "Ta", "Ta", "Sn"], "cartesian_positions_angstrom": [[-10.85, 1.999, -17.571], [-3.389, 3.245, -17.158], [-3.411, 0.69, -17.068], [-9.474, 4.635, -16.977], [-0.222, 4.635, -16.946], [-6.459, 4.538, -16.875], [-8.223, 2.066, -16.374], [-1.037, 2.074, -15.959], [-5.725, 1.775, -15.265], [-11.061, 3.234, -15.203], [-4.437, 4.351, -14.667], [-11.02, 0.659, -14.374], [-7.864, 4.936, -14.329], [-1.423, 4.651, -14.305], [-6.41, 0.792, -13.251], [-9.354, 2.665, -13.253], [-2.85, 2.423, -13.234], [-2.962, 0.452, -13.215], [-9.382, 0.597, -13.142], [-0.043, 0.56, -13.107], [-0.055, 2.601, -13.117], [-6.615, 2.8, -13.059], [-3.146, 3.139, -11.412], [-6.289, 0.099, -11.386], [-3.131, 5.042, -11.385], [-9.439, 3.204, -11.361], [-9.43, 5.099, -11.328], [-12.584, 5.066, -11.293], [-12.579, 3.176, -11.281], [-6.306, 3.293, -11.281], [-4.703, 0.582, -10.498], [-4.704, 2.541, -10.466], [-7.86, 0.612, -10.447], [-11.001, 0.562, -10.439], [-1.586, 0.544, -10.435], [-10.994, 2.519, -10.423], [-1.593, 2.504, -10.412], [-7.886, 2.568, -10.392], [-4.716, 5.103, -8.645], [-4.714, 3.207, -8.654], [-7.857, 5.117, -8.613], [-1.58, 5.086, -8.607], [-11.004, 5.093, -8.604], [-1.582, 3.193, -8.621], [-11.003, 3.2, -8.622], [-7.869, 3.225, -8.605], [-6.281, 0.588, -7.732], [-3.155, 0.576, -7.726], [-0.002, 0.572, -7.721], [-9.433, 0.584, -7.717], [-6.282, 2.552, -7.717], [-0.001, 2.536, -7.711], [-3.155, 2.539, -7.71], [-9.438, 2.546, -7.695], [-6.288, 0.012, -5.9], [-6.289, 3.214, -5.91], [-3.148, 0.008, -5.897], [-3.147, 3.211, -5.907], [-12.581, 0.006, -5.893], [-12.582, 3.21, -5.907], [-9.435, 0.01, -5.891], [-9.437, 3.215, -5.897], [-7.864, 2.55, -4.994], [-7.864, 0.584, -4.994], [-4.718, 2.55, -4.994], [-4.718, 0.584, -4.994], [-1.573, 2.55, -4.994], [-1.573, 0.584, -4.994], [-11.009, 2.55, -4.994], [-11.009, 0.584, -4.994], [-4.718, 0.012, -3.178], [-4.718, 3.217, -3.178], [-1.573, 0.012, -3.178], [-1.573, 3.217, -3.178], [-11.009, 0.012, -3.178], [-11.009, 3.217, -3.178], [-7.864, 0.012, -3.178], [-7.864, 3.217, -3.178], [-6.291, 2.55, -2.27], [-6.291, 0.584, -2.27], [-3.145, 2.55, -2.27], [-3.145, 0.584, -2.27], [-12.582, 2.55, -2.27], [-12.582, 0.584, -2.27], [-9.436, 2.55, -2.27], [-9.436, 0.584, -2.27], [-3.145, 0.012, -0.454], [-3.145, 3.217, -0.454], [-12.582, 0.012, -0.454], [-12.582, 3.217, -0.454], [-9.436, 0.012, -0.454], [-9.436, 3.217, -0.454], [-6.291, 0.012, -0.454], [-6.291, 3.217, -0.454], [-4.718, 2.55, 0.454], [-4.718, 0.584, 0.454], [-1.573, 2.55, 0.454], [-1.573, 0.584, 0.454], [-11.009, 2.55, 0.454], [-11.009, 0.584, 0.454], [-7.864, 2.55, 0.454], [-7.864, 0.584, 0.454], [-1.573, 0.012, 2.27], [-1.573, 3.217, 2.27], [-11.009, 0.012, 2.27], [-11.009, 3.217, 2.27], [-7.864, 0.012, 2.27], [-7.864, 3.217, 2.27], [-4.718, 0.012, 2.27], [-4.718, 3.217, 2.27], [-3.145, 2.55, 3.178], [-3.145, 0.584, 3.178], [-12.582, 2.55, 3.178], [-12.582, 0.584, 3.178], [-9.436, 2.55, 3.178], [-9.436, 0.584, 3.178], [-6.291, 2.55, 3.178], [-6.291, 0.584, 3.178], [-12.582, 0.012, 4.994], [-12.582, 3.217, 4.994], [-9.436, 0.012, 4.994], [-9.436, 3.217, 4.994], [-6.291, 0.012, 4.994], [-6.291, 3.217, 4.994], [-3.145, 0.012, 4.994], [-3.145, 3.217, 4.994], [-1.573, 2.55, 5.886], [-1.57, 0.59, 5.886], [-11.005, 2.554, 5.898], [-11.003, 0.589, 5.904], [-7.863, 2.556, 5.909], [-7.865, 0.588, 5.914], [-4.722, 2.554, 5.9], [-4.726, 0.59, 5.898], [-1.567, 5.107, 7.678], [-4.744, 5.113, 7.698], [-10.984, 5.11, 7.703], [-7.864, 5.112, 7.722], [-1.572, 3.216, 7.71], [-10.994, 3.216, 7.735], [-4.735, 3.218, 7.736], [-7.866, 3.217, 7.751], [-3.151, 0.59, 8.546], [-12.564, 0.588, 8.579], [-12.584, 2.546, 8.596], [-3.146, 2.546, 8.604], [-6.311, 0.589, 8.651], [-9.424, 0.588, 8.659], [-6.294, 2.554, 8.656], [-9.434, 2.553, 8.655], [-3.186, 5.106, 10.307], [-12.538, 5.11, 10.354], [-0.015, 3.232, 10.422], [-3.144, 3.228, 10.432], [-6.313, 5.127, 10.467], [-9.403, 5.125, 10.465], [-9.433, 3.234, 10.511], [-6.3, 3.24, 10.525], [-1.574, 0.596, 11.126], [-4.713, 0.646, 11.185], [-10.989, 0.641, 11.285], [-11.06, 2.665, 11.425], [-1.58, 2.677, 11.458], [-4.68, 2.591, 11.441], [-7.874, 0.596, 11.444], [-7.854, 2.579, 11.446], [-1.612, 0.306, 13.039], [-4.453, 0.189, 13.283], [-11.162, 0.66, 13.308], [-7.906, 0.692, 13.593], [-12.466, 3.292, 13.924], [-9.378, 3.271, 13.9], [-6.333, 3.115, 13.909], [-2.889, 2.672, 14.05], [-9.67, 0.742, 14.738], [-0.568, 0.975, 15.457], [-5.857, 0.969, 15.64], [-1.361, 3.533, 16.273], [-10.667, 2.118, 16.266], [-4.462, 3.511, 16.316], [-10.666, 4.663, 16.24], [-7.486, 3.438, 16.202], [-3.171, 0.96, 16.814], [-8.172, 0.895, 17.458], [-0.816, 0.904, 18.192], [-9.01, 3.443, 18.534], [-5.742, 2.188, 18.583], [-12.064, 3.439, 18.621], [-5.749, 4.743, 18.587], [-2.594, 3.459, 18.626], [-10.758, 0.887, 19.102], [-3.312, 0.914, 19.767], [-8.397, 0.899, 20.394], [-4.015, 3.455, 20.982], [-0.814, 2.168, 20.978], [-7.084, 3.457, 20.88], [-0.827, 4.735, 20.963], [-10.17, 3.438, 20.963], [-5.806, 0.912, 21.422], [-10.97, 0.89, 22.052]]}, "structure_relaxed_in_r2scan": {"lattice_angstrom": [[0.0, 5.098, 0.0], [-12.582, 0.0, 0.0], [-5.202, -0.828, 40.375]], "species": ["Ta", "Ta", "Ta", "Sn", "Ta", "Ta", "Ta", "Sn", "Ta", "Ta", "Sn", "Ta", "Ta", "Ta", "N", "Ga", "Ga", "N", "N", "N", "Ga", "Ga", "N", "Al", "Al", "N", "Al", "Al", "N", "N", "N", "Ga", "N", "N", "N", "Ga", "Ga", "Ga", "Al", "N", "Al", "Al", "Al", "N", "N", "N", "N", "N", "N", "N", "Ga", "Ga", "Ga", "Ga", "Al", "N", "Al", "N", "Al", "N", "Al", "N", "Ga", "N", "Ga", "N", "Ga", "N", "Ga", "N", "Al", "N", "Al", "N", "Al", "N", "Al", "N", "Ga", "N", "Ga", "N", "Ga", "N", "Ga", "N", "Al", "N", "Al", "N", "Al", "N", "Al", "N", "Ga", "N", "Ga", "N", "Ga", "N", "Ga", "N", "Al", "N", "Al", "N", "Al", "N", "Al", "N", "Ga", "N", "Ga", "N", "Ga", "N", "Ga", "N", "Al", "N", "Al", "N", "Al", "N", "Al", "N", "Ga", "N", "Ga", "N", "Ga", "N", "Ga", "N", "Al", "Al", "Al", "Al", "N", "N", "N", "N", "N", "N", "Ga", "Ga", "N", "N", "Ga", "Ga", "Al", "Al", "N", "N", "Al", "Al", "N", "N", "N", "N", "N", "Ga", "Ga", "Ga", "N", "Ga", "Ta", "Sn", "Ta", "Ta", "Ta", "Sn", "Ta", "Ta", "N", "Sn", "Ta", "Ta", "Ta", "Sn", "Ta", "Ta", "Ta", "Sn", "Ta", "Ta", "Ta", "Sn", "Ta", "Ta", "Ta", "Sn", "Ta", "Ta", "Ta", "Sn", "Ta", "Ta", "Ta", "Sn"], "cartesian_positions_angstrom": [[-10.893, 1.931, -17.597], [-3.4, 3.045, -17.282], [-3.378, 0.488, -16.964], [-9.563, 4.543, -17.002], [-0.231, 4.523, -16.972], [-6.581, 4.348, -16.93], [-8.263, 1.972, -16.408], [-1.037, 1.99, -16.01], [-5.813, 1.42, -15.247], [-11.147, 3.211, -15.164], [-4.532, 3.933, -14.85], [-11.089, 0.635, -14.452], [-8.028, 4.82, -14.37], [-1.568, 4.705, -14.234], [-6.483, 0.716, -13.296], [-9.387, 2.611, -13.257], [-2.839, 2.517, -13.155], [-2.823, 0.589, -13.095], [-9.431, 0.6, -13.16], [-0.023, 0.572, -13.082], [-0.104, 2.602, -13.084], [-6.677, 2.744, -13.145], [-3.133, 3.201, -11.329], [-6.299, 0.076, -11.448], [-3.105, 5.094, -11.338], [-9.447, 3.21, -11.369], [-9.444, 5.104, -11.348], [-12.583, 5.092, -11.286], [-12.58, 3.207, -11.25], [-6.304, 3.266, -11.353], [-4.723, 0.595, -10.504], [-4.72, 2.554, -10.486], [-7.858, 0.604, -10.469], [-10.994, 0.579, -10.422], [-1.564, 0.58, -10.378], [-10.994, 2.534, -10.424], [-1.58, 2.533, -10.377], [-7.879, 2.564, -10.435], [-4.725, 5.11, -8.662], [-4.724, 3.213, -8.654], [-7.856, 5.116, -8.643], [-1.573, 5.1, -8.586], [-11.001, 5.1, -8.608], [-1.576, 3.21, -8.577], [-10.999, 3.208, -8.608], [-7.866, 3.222, -8.628], [-6.287, 0.589, -7.734], [-3.164, 0.584, -7.719], [0.01, 0.581, -7.7], [-9.423, 0.586, -7.717], [-6.287, 2.553, -7.73], [0.007, 2.542, -7.702], [-3.164, 2.547, -7.713], [-9.429, 2.547, -7.708], [-6.289, 0.012, -5.91], [-6.291, 3.212, -5.911], [-3.151, 0.009, -5.902], [-3.15, 3.212, -5.899], [-12.579, 0.007, -5.891], [-12.58, 3.212, -5.892], [-9.433, 0.01, -5.9], [-9.434, 3.213, -5.897], [-7.864, 2.55, -4.994], [-7.864, 0.584, -4.994], [-4.718, 2.55, -4.994], [-4.718, 0.584, -4.994], [-1.573, 2.55, -4.994], [-1.573, 0.584, -4.994], [-11.009, 2.55, -4.994], [-11.009, 0.584, -4.994], [-4.718, 0.012, -3.178], [-4.718, 3.217, -3.178], [-1.573, 0.012, -3.178], [-1.573, 3.217, -3.178], [-11.009, 0.012, -3.178], [-11.009, 3.217, -3.178], [-7.864, 0.012, -3.178], [-7.864, 3.217, -3.178], [-6.291, 2.55, -2.27], [-6.291, 0.584, -2.27], [-3.145, 2.55, -2.27], [-3.145, 0.584, -2.27], [-12.582, 2.55, -2.27], [-12.582, 0.584, -2.27], [-9.436, 2.55, -2.27], [-9.436, 0.584, -2.27], [-3.145, 0.012, -0.454], [-3.145, 3.217, -0.454], [-12.582, 0.012, -0.454], [-12.582, 3.217, -0.454], [-9.436, 0.012, -0.454], [-9.436, 3.217, -0.454], [-6.291, 0.012, -0.454], [-6.291, 3.217, -0.454], [-4.718, 2.55, 0.454], [-4.718, 0.584, 0.454], [-1.573, 2.55, 0.454], [-1.573, 0.584, 0.454], [-11.009, 2.55, 0.454], [-11.009, 0.584, 0.454], [-7.864, 2.55, 0.454], [-7.864, 0.584, 0.454], [-1.573, 0.012, 2.27], [-1.573, 3.217, 2.27], [-11.009, 0.012, 2.27], [-11.009, 3.217, 2.27], [-7.864, 0.012, 2.27], [-7.864, 3.217, 2.27], [-4.718, 0.012, 2.27], [-4.718, 3.217, 2.27], [-3.145, 2.55, 3.178], [-3.145, 0.584, 3.178], [-12.582, 2.55, 3.178], [-12.582, 0.584, 3.178], [-9.436, 2.55, 3.178], [-9.436, 0.584, 3.178], [-6.291, 2.55, 3.178], [-6.291, 0.584, 3.178], [-12.582, 0.012, 4.994], [-12.582, 3.217, 4.994], [-9.436, 0.012, 4.994], [-9.436, 3.217, 4.994], [-6.291, 0.012, 4.994], [-6.291, 3.217, 4.994], [-3.145, 0.012, 4.994], [-3.145, 3.217, 4.994], [-1.575, 2.55, 5.894], [-1.57, 0.591, 5.88], [-11.003, 2.554, 5.91], [-11.002, 0.59, 5.898], [-7.867, 2.553, 5.916], [-7.867, 0.587, 5.905], [-4.719, 2.551, 5.901], [-4.724, 0.59, 5.886], [-1.568, 5.11, 7.682], [-4.736, 5.112, 7.692], [-10.986, 5.11, 7.707], [-7.868, 5.109, 7.72], [-1.576, 3.218, 7.706], [-10.984, 3.214, 7.736], [-4.724, 3.218, 7.717], [-7.876, 3.213, 7.744], [-3.15, 0.597, 8.545], [-12.566, 0.596, 8.567], [-12.584, 2.55, 8.603], [-3.146, 2.553, 8.628], [-6.304, 0.59, 8.613], [-9.427, 0.587, 8.654], [-6.29, 2.549, 8.639], [-9.432, 2.555, 8.703], [-3.194, 5.119, 10.325], [-12.558, 5.119, 10.352], [-0.023, 3.246, 10.39], [-3.149, 3.244, 10.442], [-6.284, 5.121, 10.43], [-9.415, 5.111, 10.463], [-9.426, 3.219, 10.554], [-6.276, 3.241, 10.445], [-1.58, 0.633, 11.121], [-4.715, 0.654, 11.187], [-11.004, 0.629, 11.293], [-11.092, 2.715, 11.48], [-1.575, 2.709, 11.481], [-4.704, 2.6, 11.453], [-7.858, 0.583, 11.385], [-7.78, 2.647, 11.524], [-1.654, 0.334, 13.027], [-4.499, 0.252, 13.363], [-11.233, 0.605, 13.277], [-7.726, 0.507, 13.415], [-12.532, 3.244, 13.911], [-9.429, 3.066, 14.141], [-6.292, 3.102, 13.939], [-2.942, 2.76, 14.058], [-9.513, 0.266, 14.282], [-0.636, 0.986, 15.482], [-5.982, 1.05, 15.825], [-1.449, 3.563, 16.319], [-10.924, 2.3, 16.551], [-4.526, 3.617, 16.351], [-10.704, 4.814, 16.246], [-7.535, 3.523, 16.318], [-3.291, 1.064, 16.858], [-8.368, 1.02, 17.518], [-0.948, 1.062, 18.253], [-9.125, 3.577, 18.639], [-5.869, 2.302, 18.626], [-12.21, 3.612, 18.739], [-5.858, 4.864, 18.663], [-2.696, 3.571, 18.682], [-10.891, 1.042, 19.218], [-3.422, 1.038, 19.837], [-8.496, 1.038, 20.452], [-4.131, 3.589, 21.054], [-0.961, 2.295, 21.062], [-7.194, 3.603, 20.951], [-0.937, 4.872, 21.061], [-10.278, 3.531, 21.055], [-5.908, 1.061, 21.483], [-11.08, 0.98, 22.172]]}}], "notes_on_the_results": {"notes": ["the search could add or remove atoms at the chemical potentials given, as if from a reservoir, and the interface energy includes what that gained; had the two crystals been their only source, with pure elements left over or the alloy's proportions shifted, the same cells would give 1.41 J/m², or less if those elements reacted in turn"]}, "run_times": ["structure search with the learned potential PET-MAD (200 atoms): 1,027 s on 16 vCPUs (AMD EPYC).", "r²SCAN relaxation in our DFT code (200 atoms): 1,479 s on 16 vCPUs (AMD EPYC).", "r²SCAN single point in our DFT code (200 atoms): 836 s on 16 vCPUs (AMD EPYC)."]}